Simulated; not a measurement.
{"formula": "K3UI2Br6", "space_group": "C2/m", "property": "band gap", "method": {"name": "HSE06, without phonons or spin–orbit coupling", "program": "dft", "known_error": "We have no test on such magnets, and in our tests on four magnetic dioxides of actinides HSE06 missed the measured gap by 0.3 eV on average."}, "notes": ["The least direct gap is taken within one spin.", "HSE06 with spin–orbit coupling isn't set up here for magnets.", "Spin–orbit coupling, which is left out, splits a partly filled f shell, and may change this gap markedly.", "Coordinates of k are in the reciprocal axes of the conventional cell.", "The remaining notes are on the crystal's structure and ground state.", "The ground state's moments on uranium are the spins alone, without the orbital moments that spin–orbit coupling brings. The real moments on uranium, and their order, may be quite different, or they may vanish.", "The ground state's two gaps alone don't show whether spin–orbit coupling has inverted the bands.", "r²SCAN+U can choose the wrong magnetic order, or give one to a crystal that really has none."], "caution": "The crystal's structure or ground state is in some doubt; see the notes after the results.", "structure": {"cell": {"a": 17.056, "b": 9.389, "c": 6.277, "beta": 90.21}, "sites": [["K", "2a", 0, 0, 0], ["K", "4f", 0.25, 0.25, 0.5], ["U", "2d", 0, 0.5, 0.5], ["I", "4i", 0.192, 0, 0.1337], ["Br", "4i", 0.3712, 0, 0.7477], ["Br", "8j", 0.0685, 0.2943, 0.7402]], "relaxed_in": "r²SCAN+U (U = 1 eV on uranium)", "starting_structure": "a calculated one from the Alexandria database"}, "values": {"band_gap_eV": 1.53, "gap_type": "indirect, but nearly direct", "valence_top_at": "Γ", "conduction_bottom_at": "zone-boundary point k = (0, 0, 0.5)", "least_direct_gap_eV": 1.55, "least_direct_gap_at": "zone-boundary point k = (1, 0, 0)", "band_gap_with_spin_orbit_eV": null, "sizes_of_the_largest_moments_within_atomic_spheres_μB": {"U": 1.2}}, "ground_state": {"method": "r²SCAN+U", "program": "dft", "energy_above_hull_meV_per_atom": 96, "band_gap_eV": 0.78, "band_gap_with_spin_orbit_eV": 0.51, "magnetic_order": "ferromagnetic", "kind_of_order_is_decided_in_this_method": false}, "notes_on_the_results": {"notes": ["Both edges belong to the majority spin.", "The remaining notes are on the crystal's structure and ground state.", "The crystal's relaxation began in space group P-1 with 12 atoms in the primitive cell, and ended within 0.03 Å of the higher symmetry of space group C2/m.", "The magnetic order is undecided, since the lowest states are too close to rank with confidence."]}, "run_times": {"this_property": ["HSE06 single point with band energies, 2 runs (12 atoms, 24 k-points, bands at 6 k-points, spin-polarised): 7.1 to 8.6 min each on 32 vCPUs (Intel Xeon).", "PBEsol+U single point, 2 runs (12 atoms, 8 k-points, spin-polarised): 31 to 64 s each on 4 vCPUs (Intel Xeon).", "PBEsol+U search for the lowest filling of the orbitals (12 atoms, 8 k-points, spin-polarised, light settings): 1.8 min on 4 vCPUs (Intel Xeon).", "Together these used 8.6 vCPU-hours."]}}